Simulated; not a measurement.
{"formula": "BaCa2Si3O9", "space_group": "P-1", "property": "large polarons", "method": {"name": "r²SCAN, by Fröhlich's model and Feynman's solution of it, from the band masses, the Born charges and the vibrations at Γ", "program": "dft", "known_error": "In our tests on six simple semiconductors and halides, the electrons' coupling lay within 20% of the value that follows from measurements in five (listed by Devreese, arXiv:cond-mat/0004497) and was half of it in CuCl (whose measured phonon we took from memory), and holes, edges of d or f bands and compounds of Pb, Bi or Po weren't tested."}, "notes": ["Masses are in electron masses, at the polar phonons' energy from each band edge, and α is the Fröhlich coupling. The model leaves out short-range forces, which can trap a carrier whatever its α.", "Here k is in the reciprocal vectors of the cell that is given.", "The remaining notes are on the crystal's structure and ground state.", "The gap in r²SCAN is typically 20 to 30% too narrow, by our tests."], "caution": "Some of these results are doubtful; see the notes after them.", "values": {"electron_frohlich_coupling": 2.9, "electron_polaron_binding_meV": 155, "electron_polaron_mass_m_e": 0.83, "hole_frohlich_coupling": null, "hole_polaron_binding_meV": null, "hole_polaron_mass_m_e": null, "mean_longitudinal_polar_phonon_meV": 51}, "structure": {"cell": {"a": 6.693, "b": 6.759, "c": 9.622, "alpha": 88.28, "beta": 69.79, "gamma": 77.73}, "sites": [["Ba", "2i", 0.1691, 0.4515, 0.1514], ["Ca", "2i", 0.2261, 0.9379, 0.8277], ["Ca", "2i", 0.2749, 0.2208, 0.4891], ["Si", "2i", 0.2306, 0.7351, 0.4809], ["Si", "2i", 0.2917, 0.9413, 0.1951], ["Si", "2i", 0.3766, 0.4036, 0.7764], ["O", "2i", 0.0385, 0.6407, 0.5866], ["O", "2i", 0.138, 0.8618, 0.3548], ["O", "2i", 0.1534, 0.0087, 0.0892], ["O", "2i", 0.2275, 0.601, 0.8755], ["O", "2i", 0.2337, 0.2669, 0.7366], ["O", "2i", 0.337, 0.8729, 0.5557], ["O", "2i", 0.4001, 0.1134, 0.2328], ["O", "2i", 0.4252, 0.5454, 0.3722], ["O", "2i", 0.4826, 0.7298, 0.1242]], "relaxed_in": "r²SCAN", "starting_structure": "a measured one from the Crystallography Open Database"}, "ground_state": {"method": "r²SCAN", "program": "dft", "energy_above_hull_meV_per_atom": 0, "magnetic_order": "none"}, "notes_on_the_results": {"notes": ["ε∞ is 2.88 and ε₀ is 10.0, and 1/ε∞ − 1/ε₀, as a mean over directions, is 0.246. The longitudinal polar modes that screen most lie between 20 and 134 meV. One mean stands for them only roughly.", "Electrons, at Γ: the conductivity mass is 0.46, and α uses ⟨√m⟩² = 0.46. Summed over the polar modes, α is 2.90, and with a mean phonon of 51 meV the length √(ħ/2mω) is 12.8 Å. The polaron is bound by 155 meV, and its mass is 0.83.", "Holes, at Γ: the conductivity mass is 3.0, and α uses ⟨√m⟩² = 7.0. Summed over the polar modes, α is 11.32, and with a mean phonon of 52 meV the length √(ħ/2mω) is 3.2 Å. The polaron is bound by 854 meV, and its mass is 5600. With the band's anisotropy, the coupling is taken to add to the polaron's mass as α = 18.25 would in a round band. By direction and band, the masses run from about 1.2 to 160 or more, so one mass stands for them only roughly. The polaron's binding and mass are unsure, since so strongly coupled a carrier may well trap itself and hop, which a large polaron's model doesn't describe. None of these numbers for the holes counts as a value, since in r²SCAN another valley at a point near k = (−0.18, 0.23, 0.03), or a flat stretch of the band, lies within 0.05 eV of their edge, and the model leaves that out."]}, "run_times": {"this_property": ["r²SCAN DFPT Γ-point phonons, permittivity and Born charges with their ground state (30 atoms, 24 k-points, further k-points of its own for the field's response): 80 s on 16 vCPUs (AMD EPYC).", "r²SCAN single point with band energies, 4 runs (30 atoms, 24 k-points): from 12 s (bands at 15 k-points) to 33 s (bands at 189 k-points) on 16 vCPUs (AMD EPYC), summing to 82 s.", "Together these used 43 vCPU-minutes."]}}